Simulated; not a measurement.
{"formula": "Ni9S8", "space_group": "C222", "property": "orbital make-up of the electronic states", "method": {"name": "r²SCAN, with Löwdin's projections of the states", "program": "our DFT code", "known_error": "In our tests on 61 crystals, our DFT code and VASP agreed within 0.05 eV on a centre and 1 point on a share nine times in ten, but another choice of orbitals often changes a share by 10 to 60% of itself, and typically moves a centre by 0.1 eV, or by 0.3 for an early metal's d and 0.7 for a metal's p."}, "notes": ["Our DFT code projects the states on free atoms' orbitals, made orthogonal by Löwdin's method, and our own script averages over energy, so counts and shares are approximate.", "A shell's centre is the mean energy of the middle 80% of its filled states, over all its element's atoms, and its marks are the means around their 10% and 90% points. Its count includes its share of the bonds, so a formally empty shell has one too.", "Energies are from the Fermi level, and states are counted down to −12 eV, or −17 for S 3p. A shell may have gaps between its marks, so its centre is a mean and needn't be a level. Weight in a distant band can pull a mark far out, and the centre too.", "Densities of states are of both spins, and are converged to about 5%, except beside narrow peaks and in dips. Those at the Fermi level are averaged over about 0.1 eV, so beside a steep edge they take in its tail.", "The rest of the states lies in shells that aren't named, such as most elements' outer s, or in no orbital, as between the atoms. Most metals' empty p shells aren't projected on, so their neighbours' counts and shares take in part of that weight."], "structure": {"cell": {"a": 9.213, "b": 11.081, "c": 9.308}, "sites": [["Ni", "2a", 0, 0, 0], ["Ni", "2c", 0.5, 0, 0.5], ["Ni", "4e", 0.2783, 0, 0], ["Ni", "4h", 0, 0.2636, 0.5], ["Ni", "4j", 0, 0.5, 0.2151], ["Ni", "4k", 0.25, 0.25, 0.7301], ["Ni", "8l", 0.1258, 0.0875, 0.3736], ["Ni", "8l", 0.1265, 0.3171, 0.1218], ["S", "8l", 0.1184, 0.3486, 0.8803], ["S", "8l", 0.1195, 0.1211, 0.6138], ["S", "8l", 0.1322, 0.1164, 0.1342], ["S", "8l", 0.1326, 0.3846, 0.3607]], "relaxed_in": "r²SCAN", "starting_structure": "a calculated one from the Materials Project"}, "values": {"filled_shells": {"Ni 3d": {"electrons_per_atom": 8.7, "centre_eV": -2.37, "lower_mark_eV": -5.0, "upper_mark_eV": -1.0}, "S 3p": {"electrons_per_atom": 4.6, "centre_eV": -5.23, "lower_mark_eV": -7.2, "upper_mark_eV": -1.6}}, "states_at_the_fermi_level_per_eV_per_atom": 0.6, "mean_states_per_eV_per_atom_in_ranges_from_the_fermi_level": {"−1.5 to 0 eV": 0.82, "−0.3 to 0 eV": 0.58, "0 to 0.3 eV": 0.71, "0 to 1.5 eV": 0.6}, "shares_at_the_fermi_level_percent": {"Ni 3d": 62, "S 3p": 32, "the rest": 6}, "states_at_the_fermi_level_per_eV_per_atom_of_its_element": {"Ni 3d": 0.71, "S 3p": 0.41}}, "ground_state": {"method": "r²SCAN", "program": "our DFT code", "energy_above_hull_meV_per_atom": 17, "magnetic_order": "none"}, "notes_on_the_results": {"notes": ["Within 1.5 eV of the Fermi level the density of states, per eV and atom and averaged over about 0.1 eV, is highest (1.57) at the lower end of that range. Within 1.5 eV of the Fermi level it is lowest (0.26) at +1.45 eV."]}, "run_times": {"this_property": ["Our DFT code, r²SCAN single point with density of states (34 atoms, 100 k-points, 700-point k-mesh for the density of states): 5.6 min on 16 vCPUs (Intel Xeon)."]}}